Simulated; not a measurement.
{"step": "CHCHCHCC* → CHCHCH* + C2*", "face": "PtSi(011)", "about": "Part of a network of reactions for the thermal atomic layer deposition of PtSi on itself. The slab was cut from the crystal at rev-vdW-DF2's lattice (a = 5.657, b = 3.626, c = 5.967 Å), and is 8.2 Å thick, with its lowest 50% of atoms held and Si outermost. In rev-vdW-DF2 it had the lowest surface energy of 37 endings of 9 low-index faces that aren't polar, each in its smallest cell, at chemical potentials midway between those of the film's equilibria with its two neighbouring solids. In rev-vdW-DF2's tests of this slab with Cl, CO and an adatom, a finer k-mesh than the energies' moved an energy of adsorption by up to 0.02 eV (1.4%), and more held layers by 0.11 eV (9.7%), where the percentages are of those energies' mean size.", "method": "Plane-wave PAW DFT in our DFT code. rev-vdW-DF2 made the structures and vibrations, from starts that learned potentials proposed, and r²SCAN+rVV10, optB88-vdW and RPBE are single points on those structures. optB88-vdW is close kin to rev-vdW-DF2, so their agreement shows little, and RPBE has no dispersion, so it binds large fragments too weakly. A star marks what is adsorbed. Each fragment is alone in its cell on a clean face, where a film that grows is crowded and rough. Energies are electronic, with no zero-point energy unless they say so. The slab is Pt48Si48, with its lowest 48 atoms held, in a cell of 1.58 nm² by 25 Å, with a dipole correction. Its k-mesh is 2×2 shifted for structures and 2×2 shifted for energies, which are extrapolated from a Gaussian smearing of 0.2 eV. Each energy had a search for lower electronic states. rev-vdW-DF2's also tested for a magnet, and the other methods have spin only where it found one. Wavenumbers are with the slab held still, so by the reduced mass the stretch of a bond to one of its atoms is too low, by up to about half where that atom is much the lighter. Reactants and products are each at their lowest found, and apart, from runs that aren't among those timed here. Atoms count as bonded within 1.22 times the sum of their covalent radii plus 0.1 Å, and hollows of different stacking aren't told apart.", "search": "The learned potential PET-MAD began 18 scans and 40 guesses with the bonds half made, and refined the lowest, which it also tried at 24 other places. Another learned potential climbed from 32 copies of the lowest tops. DFT tried 3 of the lowest paths, and a lower one may exist. Moves between sites and conformers are taken to be faster than the step. One calculator jumped between all these structures, which is the likely cause of any warning on its trajectory's energy.", "known_errors": ["Against 15 barriers of small molecules on Ru, Rh, Ir and NiAl, derived from measurements (three are those of functionals that match molecular beams, one of them RPBE), the mean absolute error was 0.41 eV (46% of the mean size) in rev-vdW-DF2, 0.50 (55%) in r²SCAN+rVV10, 0.35 (39%) in optB88-vdW and 0.16 (18%) in RPBE. On average rev-vdW-DF2 put the 7 from the gas 0.56 eV (77%) too low, the 5 splittings on the surface 0.29 eV (31%) too low and the 3 recombinations 0.28 eV (22%) too high. In rev-vdW-DF2, 29 differences between them of over 0.2 eV (0.87 on average) were 58% off, and 86% had the right sign. So rev-vdW-DF2 missed our pass mark (0.2 eV and 25%, with differences under 50% off and 85% right in sign). RPBE met it. Trends between faces are barely tested. No measured case had a halogen, a precursor or a large ligand, or was on Mo or a silicide.", "A random 162 steps were searched again on PET-MAD alone, about three times as hard and from another seed. In rev-vdW-DF2 its top was over 0.1 eV lower (about 14% of a typical barrier) in 24, and that much higher in 11. Only 10 of the lower ones were converged saddles that lead to the products, and those were at most 0.5 eV lower.", "As a test of the program alone, VASP made r²SCAN+rVV10 single points on the same structures for 1099 steps of smaller fragments without spin. Its barriers differed from our DFT code's by a mean 0.004 eV (0.6% of their mean size), and by at most 0.03."], "outcome": "The top is a saddle that was converged on DFT's forces, with a negative curvature along its mode. DFT relaxations from its two sides gave the structures before and after it. Those could stop at 0.05 eV/Å, so either may be a shelf and no true minimum.", "top_above_the_reactants_eV": {"rev-vdW-DF2": 2.07, "r²SCAN+rVV10": 2.16, "optB88-vdW": 2.03, "RPBE": 2.22, "range": "0.19 eV, 9% of their mean size (0.13 eV without RPBE)"}, "reaction_energy_eV": {"rev-vdW-DF2": 1.13, "r²SCAN+rVV10": 0.97, "optB88-vdW": 1.1, "RPBE": 1.09, "range": "0.16 eV, 15% of their mean size (0.16 eV without RPBE)", "signs": "agree"}, "rates": {"about": "By transition-state theory, at kT/h over the highest in free energy of the top and the two sides, with no tunnelling, diffusion or count of equivalent paths. Where two fragments meet, a constant is per site, and is to be multiplied by both coverages. The adsorbate's atoms vibrate harmonically on a rigid slab, with imaginary modes and those under 50 cm⁻¹ raised to that, which understates the entropy of what is loosely bound.", "°C": [200, 300, 400], "forward": {"rev-vdW-DF2_zero_point_change_to_the_top_eV": -0.12, "rev-vdW-DF2_prefactor_over_the_top_at_300_°C_per_s": "1.4e+13", "log10_rate_constant_per_s": {"rev-vdW-DF2": [-7.7, -3.9, -1.3], "r²SCAN+rVV10": [-8.7, -4.8, -2.0], "optB88-vdW": [-7.3, -3.6, -1.0], "RPBE": [-9.3, -5.2, -2.4], "range": [2.0, 1.6, 1.4], "range_without_RPBE": [1.4, 1.2, 1.0]}}, "backward": {"rev-vdW-DF2_zero_point_change_to_the_top_eV": -0.03, "rev-vdW-DF2_prefactor_over_the_top_at_300_°C_per_s": "3.2e+12", "log10_rate_constant_per_s": {"rev-vdW-DF2": [2.8, 4.5, 5.7], "r²SCAN+rVV10": [0.2, 2.3, 3.9], "optB88-vdW": [3.0, 4.6, 5.8], "RPBE": [0.8, 2.9, 4.3], "range": [2.8, 2.3, 1.9], "range_without_RPBE": [2.8, 2.3, 1.9]}}}, "in_rev-vdW-DF2": {"apart": {"CHCHCHCC*": "C to 2 Pt and 2 Si; C to 1 Si (×2)", "CHCHCH*": "C to 1 Pt and 1 Si; C to 1 Si", "C2*": "C to 1 Si (×2)"}, "along_the_path": {"before": {"eV_against_the_top_on_the_structures_mesh": -1.38, "parting_C2–C3_Å": 1.46, "bonded": "C to 1 Si (×3)"}, "top": {"eV_against_the_top_on_the_structures_mesh": 0.0, "parting_C2–C3_Å": 2.29, "bonded": "C to 1 Pt and 1 Si; C to 2 Pt; C to 1 Si (×2)"}, "after": {"eV_against_the_top_on_the_structures_mesh": -0.46, "parting_C2–C3_Å": 3.53, "bonded": "C to 1 Si (×3); C to 2 Pt"}}, "at_the_top": {"bonds_to_the_slab_Å": {"C1–Si(s)": [1.86], "C1–Pt(s)": [2.42], "C2–Pt(s)": [2.13, 2.5], "C3–Si(s)": [1.91], "C7–Si(s)": [1.84]}, "own_bonds_Å": {"C1–C2": 1.29, "C3–H4": 1.1, "C3–C5": 1.44, "C5–H6": 1.1, "C5–C7": 1.38, "C7–H8": 1.09}, "bader_charge_e": -2.33, "bader_charges_e": {"C1": -0.81, "C2": -0.23, "C3": -0.67, "H4": 0.06, "C5": 0.01, "H6": 0.04, "C7": -0.76, "H8": 0.04}, "work_function_eV": {"clean": 5.07, "with_it": 4.78}, "d_band_centre_of_the_bonded_atoms_when_clean_eV": -3.4, "largest_move_of_a_slab_atom_Å": 0.14, "wavenumbers_cm-1": "330i 127 194 202 267 309 344 391 456 510 550 644 689 776 918 1003 1137 1221 1311 1413 1619 2999 3038 3052", "structure_Å": "C1 0.00 0.00 0.91; C2 -0.79 0.97 0.63; C3 -1.59 2.87 1.64; H4 -0.74 3.11 2.28; C5 -2.73 2.29 2.31; H6 -2.62 2.24 3.40; C7 -3.87 1.72 1.79; H8 -4.59 1.32 2.51; Pt(s) 0.86 0.74 -1.23; Si(s) 0.61 -1.52 0.02; Pt(s) -1.94 1.60 -1.05; Si(s) -1.75 3.87 0.02; Si(s) -4.17 1.44 -0.01"}}, "notes_on_the_results": {"doubts": ["CHCHCHCC* moves an atom of the slab by 0.87 Å, so it doesn't simply lie on the face as that was cut."]}, "run_times": ["a search for a fragment's poses with the learned potential PET-MAD (104 atoms): 612 s on 16 vCPUs (AMD EPYC).", "a search for a step's saddles with the learned potential PET-MAD (104 atoms): 1,089 s on 16 vCPUs (AMD EPYC).", "rev-vdW-DF2 search for a saddle and its ends in our DFT code, with the learned potential PET-MAD choosing the steps, 2 runs (104 atoms): 710 to 1,118 s each on 16 vCPUs (AMD EPYC, Intel Xeon).", "rev-vdW-DF2 relaxation of a slab in our DFT code (96 atoms): 43 s on 16 vCPUs (AMD EPYC).", "rev-vdW-DF2 single point on a slab in our DFT code, with a search for lower electronic states, 3 runs (96 to 104 atoms): 25 to 317 s each on 16 vCPUs (AMD EPYC).", "r²SCAN+rVV10 single point on a slab in our DFT code, with a search for lower electronic states, 2 runs (96 to 104 atoms): 137 to 170 s each on 16 vCPUs (AMD EPYC).", "optB88-vdW single point on a slab in our DFT code, with a search for lower electronic states, 2 runs (96 to 104 atoms): 42 to 130 s each on 16 vCPUs (AMD EPYC, Intel Xeon).", "RPBE single point on a slab in our DFT code, with a search for lower electronic states, 2 runs (96 to 104 atoms): 25 to 86 s each on 16 vCPUs (AMD EPYC, Intel Xeon).", "searches for saddles and their ends with a learned potential, and not DFT (104 atoms): 23 s on one shared H100.", "rev-vdW-DF2 force constants of an adsorbate by finite differences in our DFT code, 2 runs (104 atoms): 520 to 1,583 s each on 16 vCPUs (AMD EPYC, Intel Xeon)."]}